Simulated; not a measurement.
{"material": "amorphous SiO₂/largely crystalline HfO₂ with an oxide layer of 75% B and 25% Li", "family": "dipole layers between amorphous silica and largely crystalline hafnia", "design": {"dopant": "Li", "codopant": "B", "share": 75}, "added_cations_1e14_per_cm2": {"B": 5.44, "Li": 1.81}, "method": "Learned potentials made this structure. NEP89 quenched the two films, and PET-MAD relaxed them, and then, with every mass set to 25 u, melted the middle of the stack at 5000 K, held it at 3200 K for 4.5 ps, cooled it to 1400 K in 9 ps and then to 100 K, and relaxed it. r²SCAN at 500 eV (PAW, Γ point, dipole correction) then relaxed it for up to 12 steps, towards 0.12 eV/Å. Atoms tagged 0 stayed where the potentials put them, and those tagged 2 moved as one body. The undoped stacks' and crystalline oxides' values were calculated beforehand in the DFT code, with the same PAW files. A threshold shift is the vacuum step of a blank, which is the same stack with a layer of HfO₂, less this stack's.", "check_against_measurements": "This method missed its check: for six elements, differences between mean shifts were 0.32 V off, where 0.25 was allowed and predicting no change gives 0.44. That supports a large change's direction, and not its size. The other quantities are unchecked. No measured shift was compared for B. No measured shift was compared for Li.", "limits": "There is no silicon channel, gate metal or fixed charge, and the layer was put at the interface by hand. The potentials have no explicit long-range electrostatics. PET-MAD's energies favour large dipoles more than r²SCAN's do, so it probably exaggerates differences between layers. The slab's free faces can set its gap. The melt's height is fixed by an assumed volume for each oxide, which the added thickness mostly repeats.", "note": "This is one small glass. Its step scatters from glass to glass by 0.6 to 1.2 V, depending on the layer, so only the mean of many is a prediction. A state's shares are as the DFT code divides it among the atoms, and another division would give other shares.", "zero_of_the_shifts": "The blank only adds HfO₂ to HfO₂, which should shift nothing, yet its vacuum step lies 0.26 ± 0.05 V from that of the stack with no layer, for an unknown cause. So the zero of these shifts is unsure by about that much, and those from the blank were mostly more negative than the measured ones.", "threshold_shift_of_all_cells_V": {"mean": -0.619, "standard_error": 0.096, "cells": 128, "mean_from_the_stack_with_no_layer": -0.355}, "r2SCAN": {"vacuum_step_hafnia_less_silica_eV": -0.656, "slab_gap_eV": 4.59, "highest_filled_state_shares": {"O": 0.95, "Si": 0.0, "Hf": 0.05, "Li": 0.0, "B": 0.0}, "lowest_empty_state_shares": {"O": 0.4, "Si": 0.0, "Hf": 0.59, "Li": 0.0, "B": 0.0}, "threshold_shift_V": -1.021, "largest_force_left_eV_per_angstrom": 0.113, "dopants": {"B": {"effective_coordination_number": 2.97, "oxygen_bond_angstrom": 1.369, "share_of_its_oxygens_on_Si": 0.29, "share_of_its_oxygens_on_Hf": 0.43}, "Li": {"effective_coordination_number": 3.14, "oxygen_bond_angstrom": 2.002, "share_of_its_oxygens_on_Si": 0.0, "share_of_its_oxygens_on_Hf": 0.86}}, "Si_O_Si_bridges": 46, "oxygens_on_one_Si": 4, "O_O_bonds": 0}, "structure_from_the_learned_potentials": {"cell_angstrom": [10.5, 10.5, 28.0], "elements": "O O O O Si O O Si Si Si O O Si O O O O Si Si O O O O O Si Si O Si O O O O O Si Si Si O Si Si Si Si O O O O O O Si O O O O O O O O O O Si Si Si O O Si O O Si O O O Si O O O Hf O O Hf O O O Hf O O Hf O Hf Hf O O O O Hf Hf Hf O O O Hf Hf O O O O O O O Hf Hf Hf Hf O O Hf Hf O O O O Hf O O Hf Hf O Hf O Hf O O O Hf O O O O O O Hf O O O O O Li O O O B B Li O O O B O B B O O B O", "tags": "010010111110011101101110100110101000000001110010011010100001000001101110212112121222212221121112211222222211111112221111121121121212121222221211111111111111111111", "positions_angstrom": [[6.782, 2.084, 7.256], [9.527, 8.379, 10.485], [2.41, 1.189, 8.053], [6.141, 0.869, 5.016], [1.214, 5.907, 11.874], [6.708, 7.78, 6.284], [5.013, 7.507, 11.868], [10.411, 2.035, 10.612], [10.113, 4.983, 9.51], [6.301, 8.41, 11.553], [1.823, 2.579, 14.253], [4.824, 8.987, 5.137], [7.979, 6.825, 6.702], [5.092, 2.103, 11.752], [2.648, 3.057, 11.81], [8.818, 5.874, 9.978], [10.348, 5.186, 7.938], [2.389, 0.434, 9.479], [8.464, 7.436, 9.644], [9.706, 1.882, 7.658], [1.296, 1.322, 10.234], [7.002, 7.922, 10.166], [9.981, 3.43, 9.911], [5.014, 4.557, 7.453], [5.204, 0.75, 10.848], [10.426, 5.354, 6.322], [1.465, 5.712, 5.87], [1.378, 3.141, 12.8], [2.076, 9.38, 9.121], [2.702, 5.34, 8.148], [0.89, 5.516, 10.347], [10.083, 3.88, 5.766], [0.081, 2.36, 12.197], [9.359, 0.531, 8.492], [7.016, 2.098, 5.643], [4.957, 0.007, 5.744], [5.346, 5.989, 5.194], [6.513, 0.741, 8.113], [1.21, 9.049, 7.776], [5.143, 7.518, 5.804], [9.977, 2.309, 6.112], [4.568, 6.109, 9.755], [1.056, 9.377, 11.984], [1.043, 4.709, 12.945], [9.336, 6.486, 5.827], [7.905, 10.429, 8.131], [3.722, 0.386, 10.359], [2.366, 6.455, 7.021], [0.948, 1.643, 5.777], [5.887, 9.976, 11.567], [6.101, 1.158, 9.587], [7.331, 5.355, 6.892], [0.136, 6.97, 12.414], [8.602, 1.874, 5.303], [4.079, 3.57, 9.712], [1.222, 7.476, 7.566], [6.362, 3.542, 5.243], [3.753, 7.246, 6.667], [2.174, 0.802, 6.457], [4.247, 6.212, 11.354], [5.979, 4.816, 6.172], [10.334, 9.829, 8.051], [5.356, 10.391, 7.342], [4.13, 4.898, 8.769], [1.809, 9.721, 6.429], [2.718, 6.476, 11.807], [4.149, 3.361, 11.332], [3.577, 0.885, 5.636], [9.325, 0.947, 10.074], [4.683, 4.758, 11.984], [10.223, 8.461, 11.953], [8.545, 7.534, 8.022], [7.674, 5.608, 21.158], [2.505, 4.317, 18.941], [2.423, 6.727, 21.454], [2.421, 6.999, 19.261], [3.73, 9.494, 17.083], [9.425, 1.476, 21.456], [7.839, 9.868, 17.368], [7.672, 8.134, 20.965], [5.888, 4.289, 19.142], [4.173, 4.143, 22.554], [4.164, 2.887, 20.971], [5.923, 8.1, 22.917], [2.422, 1.478, 21.456], [9.154, 6.591, 15.746], [5.925, 6.726, 21.449], [4.172, 9.392, 22.552], [2.426, 5.293, 22.984], [0.617, 1.814, 17.402], [9.495, 4.239, 19.076], [0.67, 8.134, 20.968], [7.648, 8.44, 18.837], [2.317, 0.52, 17.614], [4.196, 3.122, 18.85], [5.926, 5.292, 22.978], [0.671, 2.884, 20.973], [5.832, 9.538, 18.868], [6.126, 0.575, 17.525], [5.924, 1.476, 21.454], [9.424, 2.848, 22.926], [2.42, 8.1, 22.924], [5.923, 0.04, 22.981], [2.424, 0.042, 22.982], [4.172, 0.361, 21.162], [7.672, 2.884, 20.97], [7.674, 4.722, 17.374], [9.567, 5.683, 17.585], [7.698, 3.198, 18.859], [0.758, 3.214, 18.828], [4.107, 8.384, 18.856], [0.697, 7.068, 17.403], [2.428, 6.805, 15.482], [0.673, 9.389, 22.553], [7.674, 9.388, 22.551], [9.424, 0.039, 22.982], [0.73, 4.588, 17.189], [2.41, 9.561, 19.135], [6.018, 6.998, 19.31], [9.464, 0.514, 17.81], [9.286, 6.992, 19.169], [7.674, 0.359, 21.164], [2.456, 5.863, 17.458], [5.876, 5.692, 17.709], [9.422, 8.097, 22.92], [0.682, 8.436, 18.863], [4.264, 4.442, 17.085], [7.675, 4.142, 22.551], [6.005, 1.773, 19.308], [9.422, 5.291, 22.98], [2.643, 0.916, 15.63], [0.674, 4.14, 22.557], [2.418, 1.784, 19.29], [5.922, 2.851, 22.922], [9.438, 9.527, 19.23], [0.674, 0.357, 21.163], [0.675, 5.606, 21.164], [2.422, 2.851, 22.927], [9.425, 6.725, 21.451], [4.165, 8.136, 20.968], [9.384, 1.755, 19.367], [4.172, 5.61, 21.163], [4.253, 1.689, 17.436], [7.298, 7.301, 17.043], [0.476, 7.232, 15.245], [0.602, 9.825, 17.31], [4.256, 6.954, 17.458], [7.868, 8.432, 15.001], [1.682, 9.616, 13.19], [8.105, 7.432, 15.89], [3.704, 2.735, 15.91], [1.782, 8.599, 14.122], [9.353, 9.04, 13.216], [7.754, 1.858, 17.318], [2.156, 1.245, 14.451], [2.066, 0.405, 13.371], [8.169, 8.534, 13.683], [2.791, 7.954, 14.883], [7.272, 8.09, 12.78], [4.02, 8.585, 14.908], [4.44, 9.472, 15.862], [5.505, 10.284, 15.765]]}, "structure_after_r2SCAN": {"cell_angstrom": [10.5, 10.5, 28.0], "elements": "O O O O Si O O Si Si Si O O Si O O O O Si Si O O O O O Si Si O Si O O O O O Si Si Si O Si Si Si Si O O O O O O Si O O O O O O O O O O Si Si Si O O Si O O Si O O O Si O O O Hf O O Hf O O O Hf O O Hf O Hf Hf O O O O Hf Hf Hf O O O Hf Hf O O O O O O O Hf Hf Hf Hf O O Hf Hf O O O O Hf O O Hf Hf O Hf O Hf O O O Hf O O O O O O Hf O O O O O Li O O O B B Li O O O B O B B O O B O", "tags": "010010111110011101101110100110101000000001110010011010100001000001101110212112121222212221121112211222222211111112221111121121121212121222221211111111111111111111", "positions_angstrom": [[6.782, 2.084, 7.256], [9.684, 8.398, 10.432], [2.41, 1.189, 8.053], [6.141, 0.869, 5.016], [1.253, 5.939, 11.867], [6.708, 7.78, 6.284], [5.102, 7.479, 11.871], [10.427, 2.05, 10.61], [10.131, 4.995, 9.517], [6.362, 8.436, 11.59], [1.731, 2.634, 14.303], [4.824, 8.987, 5.137], [7.979, 6.825, 6.702], [5.098, 2.106, 11.744], [2.677, 3.082, 11.898], [8.85, 5.899, 9.99], [10.348, 5.186, 7.938], [2.394, 0.439, 9.483], [8.55, 7.473, 9.655], [9.706, 1.882, 7.658], [1.324, 1.354, 10.24], [7.112, 7.981, 10.218], [9.993, 3.44, 9.903], [5.014, 4.557, 7.453], [5.214, 0.753, 10.85], [10.426, 5.354, 6.322], [1.465, 5.712, 5.87], [1.357, 3.169, 12.834], [2.076, 9.385, 9.12], [2.702, 5.34, 8.148], [0.908, 5.536, 10.345], [10.083, 3.88, 5.766], [0.086, 2.374, 12.192], [9.359, 0.531, 8.492], [7.016, 2.098, 5.643], [4.957, 0.007, 5.744], [5.346, 5.989, 5.194], [6.513, 0.741, 8.113], [1.21, 9.049, 7.776], [5.143, 7.518, 5.804], [9.977, 2.309, 6.112], [4.601, 6.112, 9.736], [1.223, 9.47, 12.031], [1.016, 4.744, 12.923], [9.336, 6.486, 5.827], [7.905, 10.429, 8.131], [3.739, 0.387, 10.341], [2.366, 6.455, 7.021], [0.948, 1.643, 5.777], [5.884, 9.983, 11.575], [6.112, 1.16, 9.588], [7.331, 5.355, 6.892], [0.256, 7.074, 12.405], [8.602, 1.874, 5.303], [4.043, 3.58, 9.725], [1.222, 7.476, 7.566], [6.362, 3.542, 5.243], [3.753, 7.246, 6.667], [2.174, 0.802, 6.457], [4.308, 6.206, 11.343], [5.979, 4.816, 6.172], [10.334, 9.829, 8.051], [5.356, 10.391, 7.342], [4.13, 4.898, 8.769], [1.809, 9.721, 6.429], [2.78, 6.446, 11.788], [4.154, 3.368, 11.346], [3.577, 0.885, 5.636], [9.35, 0.95, 10.072], [4.751, 4.754, 11.964], [10.38, 8.563, 11.911], [8.545, 7.534, 8.022], [8.278, 6.032, 21.191], [3.11, 4.711, 18.986], [3.026, 7.151, 21.487], [3.015, 7.411, 19.293], [4.245, 9.836, 17.083], [10.028, 1.899, 21.489], [8.438, 10.226, 17.358], [8.276, 8.558, 20.999], [6.485, 4.675, 19.208], [4.776, 4.567, 22.587], [4.768, 3.311, 21.004], [6.526, 8.524, 22.95], [3.026, 1.902, 21.489], [9.756, 6.984, 15.779], [6.528, 7.15, 21.482], [4.775, 9.816, 22.585], [3.029, 5.717, 23.017], [1.216, 2.199, 17.45], [10.084, 4.642, 19.128], [1.273, 8.557, 21.001], [8.246, 8.837, 18.877], [2.9, 0.91, 17.632], [4.794, 3.49, 18.87], [6.529, 5.715, 23.011], [1.274, 3.308, 21.006], [6.417, 9.929, 18.859], [6.716, 0.934, 17.516], [6.527, 1.9, 21.487], [10.027, 3.272, 22.959], [3.024, 8.524, 22.957], [6.526, 0.464, 23.014], [3.027, 0.466, 23.015], [4.776, 0.785, 21.195], [8.276, 3.308, 21.003], [8.272, 5.083, 17.418], [10.148, 6.079, 17.655], [8.292, 3.574, 18.888], [1.352, 3.61, 18.866], [4.69, 8.779, 18.884], [1.3, 7.46, 17.43], [3.054, 7.075, 15.524], [1.276, 9.813, 22.586], [8.277, 9.812, 22.584], [10.027, 0.462, 23.016], [1.311, 4.982, 17.248], [2.998, 9.976, 19.167], [6.619, 7.404, 19.357], [10.051, 0.904, 17.832], [9.905, 7.406, 19.22], [8.277, 0.783, 21.197], [3.058, 6.236, 17.52], [6.476, 6.057, 17.782], [10.026, 8.521, 22.953], [1.276, 8.839, 18.892], [4.885, 4.79, 17.137], [8.278, 4.566, 22.584], [6.596, 2.156, 19.31], [10.025, 5.715, 23.013], [3.156, 1.302, 15.578], [1.277, 4.564, 22.59], [3.03, 2.186, 19.312], [6.525, 3.275, 22.955], [10.027, 9.941, 19.255], [1.277, 0.781, 21.196], [1.278, 6.03, 21.197], [3.025, 3.275, 22.961], [10.028, 7.149, 21.484], [4.768, 8.56, 21.001], [9.976, 2.158, 19.389], [4.775, 6.034, 21.196], [4.833, 2.033, 17.441], [7.948, 7.628, 17.154], [1.078, 7.499, 15.383], [1.188, 10.211, 17.327], [4.862, 7.323, 17.513], [8.111, 8.52, 14.968], [1.91, 9.712, 13.219], [8.636, 7.72, 15.925], [4.381, 2.996, 15.91], [2.186, 8.661, 14.072], [9.421, 9.182, 13.072], [8.337, 2.228, 17.341], [2.381, 1.429, 14.506], [2.213, 0.503, 13.487], [8.297, 8.638, 13.634], [3.289, 8.228, 14.872], [7.313, 8.17, 12.84], [4.422, 9.015, 14.866], [4.925, 9.837, 15.849], [6.02, 10.618, 15.771]]}, "run_times": ["melt and quench of 2 cells with the learned potential PET-MAD, 64 runs (162 atoms): 2,270 to 5,914 s each on 4 vCPUs (AMD EPYC, Intel Xeon).", "r²SCAN relaxation, 128 runs (162 atoms): 100 to 643 s each on 16 vCPUs (AMD EPYC, Intel Xeon).", "HSE06 single point, 4 runs (162 atoms): 391 to 588 s each on 16 vCPUs (AMD EPYC)."]}